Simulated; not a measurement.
{"formula": "FeNi4Pt", "space_group": "Cmmm", "property": "magnetic moments under pressure", "method": {"name": "r²SCAN, from cells of slightly less and more volume with the shape and atoms relaxed, at 0 K", "program": "dft", "known_error": "In our tests of r²SCAN on three strongly magnetic metals, the net moment's fall with pressure was within 12% of the measured one in two of them, but three times too small in YFe₂, and in 29 crystals whose d ln m/d ln V was 1 or more, another meta-GGA found no magnetic order in half, and typically differed by a factor of two in the rest."}, "notes": ["The values leave out spin–orbit coupling.", "The remaining notes are on the crystal's structure and ground state.", "r²SCAN puts the magnetic metals Cr, Fe and Co too low in energy beside many of their compounds, so one that has been made can seem unstable, most of all where that element is among its competing phases.", "r²SCAN can give a metal moments that are too large, or that the real one lacks, and can choose the wrong order."], "structure": {"cell": {"a": 3.614, "b": 10.683, "c": 3.634}, "sites": [["Fe", "2a", 0, 0, 0], ["Ni", "4i", 0, 0.3303, 0], ["Ni", "4j", 0, 0.1719, 0.5], ["Pt", "2c", 0.5, 0, 0.5]], "relaxed_in": "r²SCAN", "starting_structure": "a calculated one from the Alexandria database"}, "values": {"log_moment_slope_with_log_volume": 0.55, "hydrostatic_bulk_modulus_GPa": 216}, "ground_state": {"method": "r²SCAN", "program": "dft", "energy_above_hull_meV_per_atom": 26, "magnetic_order": "ferromagnetic"}, "notes_on_the_results": {"notes": ["With 2% less and more volume (steps of 0.02 in ln V), and the shape and atoms relaxed, in the same magnetic order, the pressure changes by +4.52 and −4.11 GPa, which is a bulk modulus of 216 GPa. Each 1% of volume changes a by 0.31%, b by 0.37% and c by 0.32%.", "The integral of the spin density's size, which is 1.29 μB per atom, changes by −1.13% when squeezed and by +1.05% when stretched, so d ln m/d ln V is 0.55. The net moment changes by −0.059 and +0.053 μB per formula unit."]}, "run_times": {"this_property": ["r²SCAN relaxation in a fixed cell, 6 runs (6 atoms, 1,344 k-points, spin-polarised): from 15 s (1 step) to 31 s (3 steps) on 16 vCPUs (AMD EPYC), summing to 2.3 min."]}}